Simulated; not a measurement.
{"formula": "CaFePoO6", "space_group": "P-31c", "property": "band gap", "method": {"name": "HSE06, without phonons or spin–orbit coupling, but for the values that name the coupling", "program": "dft", "known_error": "In our tests on 44 magnetic insulators of 3d metals, HSE06 missed the measured gap, mostly an edge of absorption, by 0.7 eV on average, and was usually too wide."}, "notes": ["The least direct gap is taken within one spin.", "That is with the moments along c, and is only an estimate, since a magnet's band edges may be other states in the two methods.", "The remaining notes are on the crystal's structure and ground state.", "Nearly all the compounds of Po from which the hull is built are copies of like elements' compounds, so a missing competing phase is likelier than usual.", "r²SCAN+U can choose the wrong magnetic order, or give one to a crystal that really has none."], "caution": "The crystal's structure or ground state is in some doubt; see the notes after the results.", "structure": {"cell": {"a": 5.245, "c": 10.106}, "sites": [["Ca", "2b", 0, 0, 0], ["Fe", "2c", "1/3", "2/3", 0.25], ["Po", "2d", "2/3", "1/3", 0.25], ["O", "12i", 0.0142, 0.3758, 0.1407]], "relaxed_in": "r²SCAN+U (U = 2.5 eV on Fe)", "starting_structure": "a guess, made by putting other elements into another crystal's structure, with its cell estimated from like compounds, by learned potentials and a fit to DFT's volumes"}, "values": {"band_gap_eV": 1.87, "gap_type": "indirect", "valence_top_at": "Γ", "conduction_bottom_at": "M", "least_direct_gap_eV": 2.0, "least_direct_gap_at": "M", "band_gap_with_spin_orbit_eV": 1.87, "sizes_of_the_largest_moments_within_atomic_spheres_μB": {"Fe": 3.33, "O": 0.12}}, "ground_state": {"method": "r²SCAN+U", "program": "dft", "energy_above_hull_meV_per_atom": 100, "band_gap_eV": 0.67, "band_gap_with_spin_orbit_eV": 0.67, "magnetic_order": "ferromagnetic"}, "notes_on_the_results": {"notes": ["Both edges belong to the majority spin.", "Spin–orbit coupling doesn't change the gap in r²SCAN+U on this structure, and so is taken not to change HSE06's.", "The coupling changes the ground state's gap by at most a third, and on average narrows its direct gaps by under a third of the least one, so the bands are taken not to be inverted by it.", "The remaining notes are on the crystal's structure and ground state.", "In its magnetic order, a distortion strains the crystal by up to 3.0% and shifts atoms by up to 0.09 Å, which is averaged out in the structure that is given."]}, "run_times": {"this_property": ["HSE06 single point with band energies (18 atoms, 30 k-points, bands at 4 k-points, spin-polarised): 1.9 min on 16 vCPUs (Intel Xeon)."]}}